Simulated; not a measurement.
{"formula": "Y2AgAu4Al3", "space_group": "P-4m2", "property": "plasma frequency and Fermi velocity", "method": {"name": "r²SCAN", "program": "The DFT code and BoltzTraP2 26.3.1", "known_error": "In our tests on 28 metals, its plasma frequencies missed the measured ones by 13% in the median and were mostly too high, most of all in the magnets Fe and FeSn, at 1.7 and 2.6 times the measured."}, "notes": ["BoltzTraP2 interpolated the bands from 1672 irreducible k-points. The sums over the Fermi surface are at 300 K, without spin–orbit coupling. The plasma frequency is Drude's, unscreened. All electrons are taken to have one mean free path λ, which isn't calculated. Correlations that make electrons heavier are left out."], "values": {"plasma_frequency_eV": 5.19, "rms_fermi_velocity_1e5_m_per_s": 6.12, "resistivity_times_mean_free_path_1e-16_ohm_m2": 11.7, "lowest_plasma_frequency_eV": 3.58, "highest_plasma_frequency_eV": 5.83, "resistivity_times_mean_free_path_along_best_axis_1e-16_ohm_m2": 9.26, "resistivity_times_mean_free_path_along_worst_axis_1e-16_ohm_m2": 24.2}, "structure": {"cell": {"a": 4.278, "c": 10.9}, "sites": [["Y", "2g", 0, 0.5, 0.2524], ["Ag", "1a", 0, 0, 0], ["Au", "1c", 0.5, 0.5, 0.5], ["Au", "1d", 0, 0, 0.5], ["Au", "2g", 0, 0.5, 0.8501], ["Al", "1b", 0.5, 0.5, 0], ["Al", "2g", 0, 0.5, 0.6269]], "relaxed_in": "r²SCAN", "starting_structure": "a calculated one from the Alexandria database"}, "ground_state": {"method": "r²SCAN", "program": "dft", "energy_above_hull_meV_per_atom": 87, "magnetic_order": "none"}, "notes_on_the_results": {"notes": ["The plasma frequency is 5.83 eV in the ab plane and 3.58 along c, with a root mean square of 5.19. On their own k-mesh, these sums have 0.55 states per eV and atom at the Fermi level.", "The resistivity times λ is 9.26 × 10⁻¹⁶ Ω m² in the ab plane and 24.2 along c, with a harmonic mean of 11.7."]}, "run_times": {"this_property": ["r²SCAN single point with band energies (10 atoms, 256 k-points, bands at 50 k-points): 25 s on 4 vCPUs (AMD EPYC).", "r²SCAN single point with band energies, 9 runs (10 atoms, 256 k-points): from 11 s (bands at 252 k-points) to 35 s (bands at 836 k-points) on 16 vCPUs (AMD EPYC), summing to 3.4 min.", "BoltzTraP2, band interpolation and Boltzmann transport, 5 runs (10 atoms, 7 bands): from 6 s (50 irreducible k-points) to 23 s (1,672 irreducible k-points) on 4 vCPUs (Intel Xeon), summing to 52 s.", "Together these used 59 vCPU-minutes."]}}